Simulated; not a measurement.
{"formula": "InGa4Sb5", "space_group": "R3m", "property": "spontaneous polarisation and its reversal", "method": {"name": "r²SCAN+rVV10, with a search for a non-polar structure from which the Berry phase could be followed, at 0 K", "program": "The DFT code, with our own scripts for that search", "known_error": "The error of these figures isn't known, since our tests against measurement counted no such run."}, "notes": ["Of four far references that were found, DFT was given only the nearest two.", "References were sought only in the crystal's primitive cell. An antipolar order that needs a larger cell wasn't tried, and could lie far lower, even below the crystal.", "The search can miss a real ferroelectric, as in our tests it did NaNO₂, which reverses by turning its groups.", "The values leave out spin–orbit coupling.", "The remaining notes are on the crystal's structure and ground state.", "With spin–orbit coupling a gap in r²SCAN+rVV10 is usually too narrow, so it needn't be nearer the real one than the gap without."], "caution": "Some of these results are doubtful; see the notes after them.", "structure": {"cell": {"a": 4.373, "c": 53.734}, "sites": [["In", "3a", 0, 0, 0], ["Ga", "3a", 0, 0, 0.1988], ["Ga", "3a", 0, 0, 0.4017], ["Ga", "3a", 0, 0, 0.5973], ["Ga", "3a", 0, 0, 0.8002], ["Sb", "3a", 0, 0, 0.0523], ["Sb", "3a", 0, 0, 0.248], ["Sb", "3a", 0, 0, 0.4509], ["Sb", "3a", 0, 0, 0.6463], ["Sb", "3a", 0, 0, 0.8495]], "relaxed_in": "r²SCAN+rVV10", "starting_structure": "a calculated one from the Materials Project"}, "values": {"spontaneous_polarisation_μC_per_cm2": null, "switching_barrier_upper_bound_meV_per_atom": null, "polar_well_depth_upper_bound_meV_per_atom": null, "ideal_switching_field_upper_bound_MV_per_cm": null}, "ground_state": {"method": "r²SCAN+rVV10", "program": "dft", "energy_above_hull_meV_per_atom": 15, "magnetic_order": "none"}, "notes_on_the_results": {"notes": ["This run failed a check, so its figures are only in these notes, as calculated, and aren't given as values. In r²SCAN+rVV10 the crystal's own gap is only 0.13 eV, under our limit of 0.15 eV, below which a Berry phase may not be converged. The non-polar structure that was found is so distant that, without a firm path to it, it says little of the polar well.", "No polarisation or barrier is given. The reference is a non-polar structure halfway to the reversed crystal, but it has no gap, or nearly none, in r²SCAN+rVV10 (whose gaps are usually too narrow). Each atom is taken straight to a nearby place of its kind in the reversed copy, so routes on which a group turns far, and most on which layers slide, aren't tried.", "Relaxed with its symmetry held, the reference has space group R-3m, and came out 202 meV per atom above the crystal.", "With its own axes and origin, it has a = 4.147 Å and c = 53.626 Å, with In at 3a (0, 0, 0), Ga at 6c (0, 0, 0.1332), Ga at 6c (0, 0, 0.2734), Sb at 3b (0, 0, 0.5), Sb at 6c (0, 0, 0.2244) and Sb at 6c (0, 0, 0.3718).", "Another reference, in space group C2/m, lies 234 meV per atom above the crystal. It gives no polarisation, since it has no gap, or nearly none, in r²SCAN+rVV10 (whose gaps are usually too narrow).", "The search found only far references, which take a large shear, or a shift of over 1.2 Å for some atom or 0.56 Å as a root mean square. A real crystal may well not switch by so long a route.", "The remaining notes are on the crystal's structure and ground state.", "In r²SCAN+rVV10, a gap as narrow as this crystal's is often half the real one, or less."]}, "run_times": {"this_property": ["The learned potential PET-OMat, screening of polarisation-switching paths (10 atoms, 4 paths): 18 s on 4 vCPUs (Intel Xeon).", "r²SCAN+rVV10 relaxation, 6 runs (10 atoms): from 16 s (144 k-points, 6 steps) to 44 s (392 k-points, 10 steps) on 16 vCPUs (AMD EPYC), summing to 2.4 min.", "r²SCAN+rVV10 relaxation, unconverged (10 atoms, 64 k-points, 30 steps): 41 s on 16 vCPUs (AMD EPYC).", "r²SCAN+rVV10 single point (10 atoms, 392 k-points): 12 s on 16 vCPUs (AMD EPYC).", "Together these used 54 vCPU-minutes."]}}